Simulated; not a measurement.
{"formula": "CrNiRhIr", "space_group": "Pmm2", "property": "orbital make-up of the electronic states", "method": {"name": "r²SCAN, with Löwdin's projections of the states", "program": "our DFT code", "known_error": "In our tests on 61 crystals, our DFT code and VASP agreed within 0.05 eV on a centre and 1 point on a share nine times in ten, but another choice of orbitals often changes a share by 10 to 60% of itself, and typically moves a centre by 0.1 eV, or by 0.3 for an early metal's d and 0.7 for a metal's p."}, "notes": ["Our DFT code projects the states on free atoms' orbitals, made orthogonal by Löwdin's method, and our own script averages over energy, so counts and shares are approximate.", "A shell's centre is the mean energy of the middle 80% of its filled states, over all its element's atoms, and its marks are the means around their 10% and 90% points. Its count includes its share of the bonds, so a formally empty shell has one too.", "Energies are from the Fermi level, and states are counted down to −12 eV, or −17 for Cr 3d. A shell may have gaps between its marks, so its centre is a mean and needn't be a level. Weight in a distant band can pull a mark far out, and the centre too.", "Densities of states are of both spins, and are converged to about 5%, except beside narrow peaks and in dips. Those at the Fermi level are averaged over about 0.1 eV, so beside a steep edge they take in its tail.", "The rest of the states lies in shells that aren't named, such as most elements' outer s, or in no orbital, as between the atoms. Most metals' empty p shells aren't projected on, so their neighbours' counts and shares take in part of that weight.", "These states are calculated without spin–orbit coupling, which would split Ir 5d.", "The remaining notes are on the crystal's structure and ground state.", "r²SCAN puts the magnetic metals Cr, Fe and Co too low in energy beside many of their compounds, so one that has been made can seem unstable, most of all where that element is among its competing phases.", "r²SCAN can give a metal moments that are too large, or that the real one lacks, and can choose the wrong order."], "caution": "The crystal's structure or ground state is in some doubt; see the notes after the results.", "structure": {"cell": {"a": 2.706, "b": 3.564, "c": 5.349}, "sites": [["Cr", "1a", 0, 0, 0], ["Ni", "1a", 0, 0, 0.4957], ["Rh", "1d", 0.5, 0.5, 0.7412], ["Ir", "1d", 0.5, 0.5, 0.2485]], "relaxed_in": "r²SCAN", "starting_structure": "a calculated one from the Alexandria database"}, "values": {"filled_shells": {"Cr 3d": {"electrons_per_atom": 5.0, "centre_eV": -2.4, "lower_mark_eV": -5.1, "upper_mark_eV": -0.5}, "Ni 3d": {"electrons_per_atom": 8.7, "centre_eV": -2.23, "lower_mark_eV": -4.5, "upper_mark_eV": -0.7}, "Rh 4d": {"electrons_per_atom": 8.3, "centre_eV": -3.04, "lower_mark_eV": -5.2, "upper_mark_eV": -0.8}, "Ir 5d": {"electrons_per_atom": 7.9, "centre_eV": -3.51, "lower_mark_eV": -5.7, "upper_mark_eV": -0.8}}, "states_at_the_fermi_level_per_eV_per_atom": 0.95, "mean_states_per_eV_per_atom_in_ranges_from_the_fermi_level": {"−1.5 to 0 eV": 1.38, "−0.3 to 0 eV": 0.97, "0 to 0.3 eV": 0.92, "0 to 1.5 eV": 0.89}, "shares_at_the_fermi_level_percent": {"Ni 3d": 29, "Cr 3d": 24, "Rh 4d": 22, "Ir 5d": 17, "the rest": 8}, "states_at_the_fermi_level_per_eV_per_atom_of_its_element": {"Cr 3d": 0.91, "Ni 3d": 1.1, "Rh 4d": 0.82, "Ir 5d": 0.65}}, "ground_state": {"method": "r²SCAN", "program": "our DFT code", "energy_above_hull_meV_per_atom": 77, "magnetic_order": "ferrimagnetic", "kind_of_order_is_decided_in_this_method": false}, "notes_on_the_results": {"notes": ["Within 1.5 eV of the Fermi level the density of states, per eV and atom and averaged over about 0.1 eV, is highest (1.89) at the lower end of that range. Within 1.5 eV of the Fermi level it is lowest (0.69) at the upper end of that range.", "The remaining notes are on the crystal's structure and ground state.", "The magnetic order is undecided, since the lowest states are too close to rank with confidence."]}, "run_times": {"this_property": ["Our DFT code, r²SCAN single point with density of states (4 atoms, 910 k-points, 5,184-point k-mesh for the density of states, spin-polarised): 66 s on 16 vCPUs (Intel Xeon)."]}}